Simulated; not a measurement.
{"formula": "MgB2", "space_group": "P6/mmm", "property": "the optical frequencies, with the atoms that move in each", "method": {"name": "lattice dynamics at Γ, starting from the crystal as relaxed in optB88-vdW", "program": "VASP 6.6.1", "run_in": "optB88-vdW", "as_run": ["VASP calculated the vibrations at Γ from displacements in optB88-vdW, for the relaxed crystal."], "in_general": "The harmonic frequencies at the zone centre of the primitive cell are calculated in the ground state's own method and magnetic order, for a metal or an insulator. They leave out the longitudinal shift, anharmonicity and the rest of the zone, so they can't show that a crystal is stable. Against 15 or more crystals' measurements, r²SCAN's and HSE06's highest frequency was typically 2 or 3% off, more if soft. Our DFT code gives the force constants, or VASP the forces on displaced atoms, from which our own scripts take them. The scripts impose the crystal's symmetry and the acoustic sum rule, and find the modes."}, "notes": ["VASP calculated the vibrations at Γ from displacements in optB88-vdW, for the relaxed crystal."], "values": {"lowest_optical_vibration_at_Γ_in_cm⁻¹": 329, "highest_vibration_at_Γ_without_the_longitudinal_shift_in_cm⁻¹": 684}, "structure": {"cell": {"a": 3.074, "c": 3.512}, "sites": [["Mg", "1a", 0, 0, 0], ["B", "2d", "1/3", "2/3", 0.5]], "relaxed_in": "optB88-vdW", "starting_structure": "a measured one from the Crystallography Open Database"}, "notes_on_the_results": {"notes": ["Optical vibrations at Γ in cm⁻¹, each with the element that has the largest share of its kinetic energy: 329 (×2, 53% B), 395 (53% B), 502 (×2, 100% B), 684 (100% B).", "Each element's frequency in cm⁻¹, if one of its atoms moved in every primitive cell, all in step, with the other atoms held, as a root mean square over sites and directions: Mg 242 and B 441. That leaves out the forces between an atom and its own copies, the nearest 3.1 Å away, so an atom that moved alone could be far faster. The root mean square of all the frequencies at Γ, with the three acoustic ones as zero, is 387 cm⁻¹."]}, "run_times": {"this_calculation": ["VASP, optB88-vdW forces in one displaced cell for Γ phonons, 4 runs (3 atoms, 8,379 k-points): 38 s to 2.5 min each on 16 vCPUs, summing to 5.3 min."]}}